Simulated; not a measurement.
{"formula": "Ti4AuIn", "space_group": "Cmmm", "property": "optical response and colour of a metal", "method": {"name": "r²SCAN", "program": "dft", "known_error": "In our tests on 21 metals, its reflectance near 633 nm missed the measured one by 4 percentage points in the median, but by 19 to 28 in copper, TiN and AuAl₂, and in an earlier test by 38 in VN."}, "notes": ["The spectrum is that of independent particles, without local fields or spin–orbit coupling. The free electrons' damping isn't calculated, but taken as 0.1 eV. The transitions between bands are smeared by 0.1 eV, and their lifetimes, which would smooth peaks and dips, are left out.", "A reflectance is a flat surface's at normal incidence, and the colour is that of its mirror reflection in daylight. They and ε are means over polarisations. The film is free-standing and has that mean ε, and the sunlight is AM1.5G. The sphere is far smaller than the wavelength, and a value for a range is a mean over photon energy.", "The lowest plasmon is taken as the first energy at which ε₁ rises through zero with an ε₂ under 2, or under 5 if that zero is sharp. The strongest peak of energy loss can lie far higher. Over 8 eV ε₁ often grazes zero, so the plasmon can be many eV wide, and another zero could have counted. Its energy hasn't been tested against measurement."], "structure": {"cell": {"a": 4.011, "b": 13.15, "c": 4.002}, "sites": [["Ti", "4i", 0, 0.3259, 0], ["Ti", "4j", 0, 0.1737, 0.5], ["Au", "2a", 0, 0, 0], ["In", "2c", 0.5, 0, 0.5]], "relaxed_in": "r²SCAN", "starting_structure": "a calculated one from the Alexandria database"}, "values": {"unscreened_plasma_energy_of_free_electrons_eV": 3.34, "least_unscreened_plasma_energy_over_polarisations_eV": 3.21, "polarisation_of_plasmon_and_onset": "none, as they are those of the mean ε", "lowest_plasmon_eV": 12.87, "interband_onset_eV": null, "reflectance_percent": {"450 nm": 52, "550 nm": 58, "633 nm": 58, "650 nm": 58}, "permittivity_at_633_nm": {"ε1": -0.39, "ε2": 25}, "interband_ε2": {"0.5 eV": 54, "0.75 eV": 47, "1 eV": 35, "1.25 eV": 37, "1.5 eV": 37, "2 eV": 24, "3 eV": 17, "5 eV": 7.9}, "plasmonic_quality_−ε1/ε2_at_633_nm": 0.02, "colour_CIELAB": {"L*": 81, "a*": -1, "b*": 6, "C*": 6}, "sunlight_absorbed_by_an_opaque_piece_percent": 41, "daylight_through_a_10_nm_film_percent": 20, "width_of_hyperbolic_range_eV": 0.0, "absorption_of_a_small_sphere_in_water_um2_per_um3": {"400 to 700 nm": 14, "700 to 1350 nm": 4.1}, "mean_interband_ε2_from_800_to_2500_nm": 41}, "ground_state": {"method": "r²SCAN", "program": "dft", "energy_above_hull_meV_per_atom": 56, "magnetic_order": "none"}, "notes_on_the_results": {"notes": ["The free electrons' plasma energy is 3.34 eV (3.4 along a, 3.4 along b and 3.2 along c). The mean ε₁ first rises through zero at 0.60 eV, but with an ε₂ of 57 that is too damped to count as a plasmon. The lowest zero that is sharp, or has little loss, is the plasmon at 12.87 eV.", "The mean ε₂ of the transitions between bands is already over 1 at 0.3 eV, the lowest energy that is looked at, so no onset is given. A clear window, in which it stays under 1 just above the plasmon, is looked for only where the plasmon lies under 5 eV.", "At 633 nm, by axis, ε is 3.9 + 26i along a, −9.7 + 23i along b and 4.6 + 26i along c. Depending on the polarisation, it reflects 55% along a, 65% along b and 55% along c, a contrast of 10 points.", "The absorption of a small sphere of it in water has no strong, clear peak between 0.5 and 5 eV, but rises to 65 μm² per μm³ by 5 eV. The sphere's plasmon needs ε₁ near −3.5 and a small ε₂.", "From 2.91 eV to 3.79 eV, ε₁ is negative for one polarisation and positive for another, and that is the widest of several such stretches. But to count as hyperbolic it has to be larger in size than ε₂ in both, and no such range is 0.05 eV wide. Within that stretch it comes nearest at 3.26 eV, where ε is −4.5 + 15i along a, 3.0 + 9.7i along b and −4.5 + 15i along c."]}, "run_times": {"this_property": ["r²SCAN single point with independent-particle optics (6 atoms, 576 k-points, 288-point k-mesh for the optics, 94 bands, k·p interpolation between the k-points): 70 s on 4 vCPUs (AMD EPYC)."]}}